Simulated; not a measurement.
{"formula": "Cs(NH3)NH2", "space_group": "Pnma", "property": "phonon spectrum", "method": {"name": "harmonic phonons by finite displacements in r²SCAN", "program": "The DFT code for the forces and phonopy 4.13 for the interpolation, with our own scripts for the force constants and sums", "known_error": "In our tests of r²SCAN on insulators without moments, the highest optical frequency at Γ, without any longitudinal shift, was typically 1.3% from the measured one (91 crystals) and the entropy at 298 K 1.2% (62), with nine in ten within about 6 and 4%, but one soft polar mode was 30% too low."}, "notes": ["The force constants are from frozen waves at 8 distinct wavevectors, on a superlattice that is at least 10 Å across.", "The LO–TO splitting is from Born charges and ε∞ found by perturbation theory with r²SCAN.", "The sums over the modes are given whether or not the crystal survives to each temperature, and leave out anharmonicity and thermal expansion.", "An instability between the calculated wavevectors could be missed, as could a weak one to a uniform strain.", "The Debye temperature is that of a Debye spectrum with the same mean frequency, and can lie far from the usual one, which rests on the sound waves.", "The dispersion's lines are in the reciprocal axes of the conventional cell, and run from Γ up to the wave that doubles the primitive cell. A point with * is interpolated, which is least sure for the lowest branches, and can make a real mode imaginary. At ζ = 0 the longitudinal modes have their shift for that direction. Only the lowest and the highest modes are listed, and … stands for the rest.", "Wavevectors q are in the reciprocal axes of the conventional cell.", "The remaining notes are on the crystal's structure and ground state.", "The gap in r²SCAN is typically 20 to 30% too narrow, by our tests."], "caution": "The crystal's structure or ground state is in some doubt; see the notes after the results.", "values": {"has_imaginary_modes": false, "highest_frequency_cm-1": 3510, "optical_frequencies_at_gamma_cm-1": [35, 35, 36, 41, 48, 49, 50, 68, 68, 100, 100, 100, 100, 103, 104, 117, 127, 136, 141, 145, 148, 173, 174, 174, 174, 174, 176, 180, 184, 211, 220, 227, 233, 260, 266, 302, 314, 413, 418, 426, 436, 441, 442, 453, 455, 493, 503, 504, 507, 508, 513, 539, 542, 725, 738, 739, 755, 1216, 1216, 1221, 1222, 1548, 1549, 1556, 1556, 1658, 1659, 1696, 1697, 1703, 1705, 1723, 1726, 3110, 3117, 3118, 3120, 3157, 3158, 3158, 3158, 3365, 3365, 3366, 3366, 3451, 3451, 3452, 3453, 3508, 3508, 3510, 3510], "frequencies_at_zone_boundary_cm-1": {"q = (0, 0, 1/2)": [23, 23, 25, 25, 36, 36, 43, 43, 55, 55, 60, 60, 100, 100, 101, 101, 103, 103, 127, 127, 137, 137, 155, 155, 174, 174, 174, 174, 178, 178, 187, 187, 219, 219, 236, 236, 261, 261, 309, 309, 416, 416, 437, 437, 442, 442, 454, 454, 496, 496, 507, 507, 509, 509, 544, 544, 729, 729, 750, 750, 1218, 1218, 1226, 1226, 1549, 1549, 1556, 1556, 1658, 1658, 1697, 1697, 1704, 1704, 1725, 1725, 3112, 3112, 3123, 3123, 3157, 3157, 3158, 3158, 3365, 3365, 3366, 3366, 3451, 3451, 3452, 3452, 3508, 3508, 3510, 3510], "q = (1/2, 0, 0)": [24, 24, 33, 33, 36, 36, 43, 43, 51, 51, 68, 68, 100, 100, 101, 101, 112, 112, 122, 122, 143, 143, 152, 152, 173, 173, 176, 176, 177, 177, 180, 180, 218, 218, 236, 236, 277, 277, 285, 285, 419, 419, 424, 424, 453, 453, 472, 472, 477, 477, 504, 504, 522, 522, 536, 536, 730, 730, 746, 746, 1218, 1218, 1220, 1220, 1552, 1552, 1554, 1554, 1678, 1678, 1678, 1678, 1714, 1714, 1714, 1714, 3113, 3113, 3120, 3120, 3157, 3157, 3158, 3158, 3365, 3365, 3367, 3367, 3452, 3452, 3453, 3453, 3509, 3509, 3509, 3509], "q = (1/2, 0, 1/2)": [27, 27, 33, 33, 37, 37, 40, 40, 57, 57, 64, 64, 100, 100, 101, 101, 113, 113, 120, 120, 144, 144, 151, 151, 174, 174, 176, 176, 177, 177, 182, 182, 220, 220, 236, 236, 278, 278, 284, 284, 417, 417, 426, 426, 453, 453, 472, 472, 478, 478, 504, 504, 517, 517, 540, 540, 731, 731, 746, 746, 1218, 1218, 1221, 1221, 1554, 1554, 1554, 1554, 1678, 1678, 1678, 1678, 1714, 1714, 1715, 1715, 3113, 3113, 3120, 3120, 3158, 3158, 3158, 3158, 3365, 3365, 3367, 3367, 3452, 3452, 3453, 3453, 3509, 3509, 3509, 3509], "q = (0, 1/2, 0)": [35, 35, 39, 39, 46, 46, 47, 47, 56, 56, 56, 56, 96, 96, 118, 118, 120, 120, 122, 122, 141, 141, 147, 147, 154, 154, 167, 167, 196, 196, 198, 198, 210, 210, 214, 214, 282, 282, 344, 344, 411, 411, 417, 417, 448, 448, 482, 482, 487, 487, 499, 499, 546, 546, 564, 564, 738, 738, 743, 743, 1217, 1217, 1222, 1222, 1548, 1548, 1556, 1556, 1660, 1660, 1699, 1699, 1704, 1704, 1720, 1720, 3096, 3096, 3105, 3105, 3185, 3185, 3192, 3192, 3365, 3365, 3365, 3365, 3451, 3451, 3452, 3452, 3508, 3508, 3509, 3509], "q = (0, 1/2, 1/2)": [35, 35, 38, 38, 45, 45, 47, 47, 56, 56, 58, 58, 95, 95, 117, 117, 121, 121, 122, 122, 141, 141, 145, 145, 155, 155, 170, 170, 198, 198, 200, 200, 201, 201, 218, 218, 283, 283, 342, 342, 412, 412, 417, 417, 450, 450, 481, 481, 487, 487, 500, 500, 546, 546, 562, 562, 738, 738, 742, 742, 1218, 1218, 1222, 1222, 1549, 1549, 1555, 1555, 1660, 1660, 1699, 1699, 1703, 1703, 1720, 1720, 3096, 3096, 3104, 3104, 3185, 3185, 3191, 3191, 3364, 3364, 3365, 3365, 3451, 3451, 3452, 3452, 3508, 3508, 3509, 3509], "q = (1/2, 1/2, 0)": [36, 36, 36, 36, 44, 44, 44, 44, 61, 61, 61, 61, 109, 109, 109, 109, 120, 120, 120, 120, 146, 146, 146, 146, 164, 164, 164, 164, 199, 199, 199, 199, 210, 210, 210, 210, 309, 309, 309, 309, 414, 414, 414, 414, 467, 467, 467, 467, 489, 489, 489, 489, 553, 553, 553, 553, 737, 737, 737, 737, 1220, 1220, 1220, 1220, 1552, 1552, 1552, 1552, 1683, 1683, 1683, 1683, 1709, 1709, 1709, 1709, 3099, 3099, 3099, 3099, 3187, 3187, 3187, 3187, 3365, 3365, 3365, 3365, 3452, 3452, 3452, 3452, 3508, 3508, 3508, 3508], "q = (1/2, 1/2, 1/2)": [37, 37, 37, 37, 43, 43, 43, 43, 63, 63, 63, 63, 109, 109, 109, 109, 119, 119, 119, 119, 146, 146, 146, 146, 164, 164, 164, 164, 200, 200, 200, 200, 209, 209, 209, 209, 309, 309, 309, 309, 414, 414, 414, 414, 468, 468, 468, 468, 489, 489, 489, 489, 552, 552, 552, 552, 737, 737, 737, 737, 1220, 1220, 1220, 1220, 1552, 1552, 1552, 1552, 1683, 1683, 1683, 1683, 1709, 1709, 1709, 1709, 3099, 3099, 3099, 3099, 3187, 3187, 3187, 3187, 3365, 3365, 3365, 3365, 3452, 3452, 3452, 3452, 3508, 3508, 3508, 3508]}, "dispersion_cm-1": {"(ζ, 0, 0)": {"ζ = 0": [0, 0, 0, 35, 35, 35, 41, 48, 49, 50, 68, 68, 100, 100, 100, 100, 104, 115, "…", 3453, 3509, 3509, 3510, 3510], "ζ = 1/4*": [13, 18, 27, 31, 35, 36, 41, 46, 50, 53, 68, 68, 100, 100, 101, 101, "…", 3453, 3508, 3509, 3509, 3510], "ζ = 1/2": [24, 24, 33, 33, 36, 36, 43, 43, 51, 51, 68, 68, 100, 100, 101, 101, 112, 112, 122, 122, 143, 143, 152, 152, 173, 173, 176, 176, 177, 177, "…", 3367, 3367, 3452, 3452, 3453, 3453, 3509, 3509, 3509, 3509]}, "(0, ζ, 0)": {"ζ = 0": [0, 0, 0, 35, 35, 35, 41, 48, 49, 50, 68, 68, 100, 100, 100, 103, 104, 116, "…", 3453, 3508, 3509, 3510, 3510], "ζ = 1/4*": [19, 20, 40, 40, 41, 43, 48, 48, 48, 49, 56, 62, 98, 101, 110, 114, "…", 3452, 3508, 3508, 3509, 3510], "ζ = 1/2": [35, 35, 39, 39, 46, 46, 47, 47, 56, 56, 56, 56, 96, 96, 118, 118, 120, 120, 122, 122, 141, 141, 147, 147, 154, 154, 167, 167, 196, 196, "…", 3365, 3365, 3451, 3451, 3452, 3452, 3508, 3508, 3509, 3509]}, "(0, 0, ζ)": {"ζ = 0": [0, 0, 0, 35, 35, 35, 41, 48, 49, 50, 68, 68, 100, 100, 100, 100, 103, 104, "…", 3453, 3508, 3509, 3510, 3510], "ζ = 1/4*": [12, 13, 25, 31, 36, 36, 37, 48, 50, 54, 64, 66, 100, 100, 100, 101, "…", 3453, 3508, 3508, 3510, 3510], "ζ = 1/2": [23, 23, 25, 25, 36, 36, 43, 43, 55, 55, 60, 60, 100, 100, 101, 101, 103, 103, 127, 127, 137, 137, 155, 155, 174, 174, 174, 174, 178, 178, "…", 3366, 3366, 3451, 3451, 3452, 3452, 3508, 3508, 3510, 3510]}}, "density_of_states": {"bin_width_cm-1": 200, "percent_of_modes": [32, 9, 17, 4, 0, 0, 4, 4, 8, 0, 0, 0, 0, 0, 0, 8, 4, 8]}, "mean_frequency_cm-1": 1117, "mean_frequency_by_element_cm-1": {"Cs": 53, "N": 395, "H": 1618}, "debye_temperature_of_the_mean_frequency_K": 2142, "widest_gap_cm-1": 1369, "branch_groups": [{"branches": 12, "range_cm-1": [0, 68], "kinetic_energy_percent": {"Cs": 93}}, {"branches": 8, "range_cm-1": [94, 127], "kinetic_energy_percent": {"N": 81, "H": 14}}, {"branches": 16, "range_cm-1": [135, 244], "kinetic_energy_percent": {"N": 84, "H": 13}}, {"branches": 4, "range_cm-1": [260, 347], "kinetic_energy_percent": {"H": 91}}, {"branches": 16, "range_cm-1": [411, 565], "kinetic_energy_percent": {"H": 97}}, {"branches": 4, "range_cm-1": [725, 761], "kinetic_energy_percent": {"H": 96}}, {"branches": 4, "range_cm-1": [1216, 1228], "kinetic_energy_percent": {"H": 89, "N": 11}}, {"branches": 4, "range_cm-1": [1548, 1557], "kinetic_energy_percent": {"H": 93}}, {"branches": 8, "range_cm-1": [1658, 1727], "kinetic_energy_percent": {"H": 95}}, {"branches": 4, "range_cm-1": [3096, 3126], "kinetic_energy_percent": {"H": 96}}, {"branches": 4, "range_cm-1": [3157, 3198], "kinetic_energy_percent": {"H": 91}}, {"branches": 4, "range_cm-1": [3364, 3368], "kinetic_energy_percent": {"H": 96}}, {"branches": 4, "range_cm-1": [3451, 3453], "kinetic_energy_percent": {"H": 92}}, {"branches": 4, "range_cm-1": [3508, 3510], "kinetic_energy_percent": {"H": 93}}], "zero_point_energy_meV_per_atom": 207.7, "vibrational_free_energy_meV_per_atom": {"50 K": 207, "100 K": 204, "200 K": 193, "298 K": 176, "600 K": 100, "1000 K": -41}, "vibrational_entropy_J_per_K_mol_atoms": {"50 K": 3.3, "100 K": 7.4, "200 K": 13.9, "298 K": 18.8, "600 K": 29.2, "1000 K": 38.2}, "isochoric_heat_capacity_J_per_K_mol_atoms": {"50 K": 4.4, "100 K": 7.6, "200 K": 11.2, "298 K": 13.2, "600 K": 16.4, "1000 K": 19.1}, "isochoric_specific_heat_at_298_K_J_per_g_K": 0.636, "mean_on_site_force_constant_N_per_m": {"Cs": 33, "N": 595, "H": 247}, "rms_displacement_along_one_axis_at_298_K_Å": {"Cs": 0.189, "N": 0.193, "H": 0.25}, "rms_displacement_along_one_axis_at_0_K_Å": {"Cs": 0.055, "N": 0.089, "H": 0.161}, "rms_displacement_by_axis_at_298_K_Å": {"Cs": {"a": 0.195, "b": 0.192, "c": 0.179}, "N": {"a": 0.205, "b": 0.191, "c": 0.184}, "H": {"a": 0.236, "b": 0.276, "c": 0.236}}}, "structure": {"cell": {"a": 7.167, "b": 5.336, "c": 9.915}, "sites": [["Cs", "4c", 0.2205, 0.25, 0.071], ["N", "4c", 0.1426, 0.25, 0.376], ["N", "4c", 0.4945, 0.25, 0.7398], ["H", "4c", 0.1252, 0.25, 0.4784], ["H", "4c", 0.1362, 0.25, 0.756], ["H", "4c", 0.2849, 0.25, 0.3667], ["H", "8d", 0.0488, 0.5933, 0.2928]], "relaxed_in": "r²SCAN", "starting_structure": "a calculated one from the Materials Project"}, "ground_state": {"method": "r²SCAN", "program": "dft", "energy_above_hull_meV_per_atom": 0, "magnetic_order": "none"}, "notes_on_the_results": {"notes": ["The optical frequencies at Γ are without the shift of the longitudinal modes, which takes none above the highest.", "The zone's boundary is listed only where a wave doubles the cell. The softest mode there has 87% of its kinetic energy on Cs and 11% on N, and moves the atoms mostly along b.", "The remaining notes are on the crystal's structure and ground state.", "Learned potentials relaxed some other structures of this formula and put them higher, and DFT didn't calculate them, so one may still be lower."]}, "run_times": {"this_property": ["r²SCAN single point (32 atoms, 64 k-points): 23 s on 4 vCPUs (AMD EPYC).", "r²SCAN single point, 123 runs: from 10 s (32 atoms, 64 k-points) to 26 s (64 atoms, 32 k-points) on 16 vCPUs (AMD EPYC), summing to 40 min.", "r²SCAN DFPT permittivity and Born charges with their ground state (32 atoms, 36 k-points, further k-points of its own for the field's response): 15 s on 16 vCPUs (AMD EPYC).", "phonopy, phonon spectrum and thermal properties from given force constants (32 atoms): 6 s on 4 vCPUs (AMD EPYC).", "phonopy, phonon density of states from given force constants (32 atoms): 3 s on 4 vCPUs (AMD EPYC).", "phonopy, phonon dispersion from given force constants (32 atoms): 2 s on 4 vCPUs (AMD EPYC).", "Together these used 11 vCPU-hours."]}}